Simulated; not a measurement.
{"formula": "BiGeTe3", "space_group": "P-31m", "property": "one free layer's structure and bands, and the energy to peel it off the crystal", "method": {"name": "r²SCAN+rVV10, with HSE06 for the gap that is marked so", "program": "dft", "known_error": "In our tests its exfoliation energies lay within the wide scatter of measurements for three crystals and 35% under the one measurement for a fourth, the gaps of 11 monolayers were on average a fifth narrower than tunnelling spectra give on a substrate (which itself narrows them), and the ionisation energies of three dichalcogenides were within 0.15 eV of the usual values on a substrate, so that with the narrow gaps their affinities came out 0.4 to 0.6 eV too large, while wide-gap BN's ionisation energy was 1.5 eV too small. Those tests were all without HSE06."}, "notes": ["The layer's other figures leave out spin–orbit coupling.", "The shortest contact between the crystal's layers is Te–Te.", "The layer was relaxed with about 14 Å of vacuum between its images, keeping its symmetry, and wasn't tested for distortions or unstable vibrations. Its cell is converged to about 0.3% by its stress, with any steps made between relaxations in fixed cells.", "The space group and the ground state are the bulk crystal's, as are the sizes of the errors in the later notes, though their warnings about the method hold for the layer too.", "The remaining notes are on the crystal's structure and ground state.", "Without spin–orbit coupling, the gap in r²SCAN+rVV10 of a compound of Pb, Bi or Po can be far wider than the real one, as it is in PbTe and Bi₂Te₃.", "With spin–orbit coupling a gap in r²SCAN+rVV10 is usually too narrow, so it needn't be nearer the real one than the gap without."], "caution": "Some of these results are doubtful; see the notes after them.", "values": {"exfoliation_energy_meV_per_Å2": 16.4, "exfoliation_energy_meV_per_atom": 77, "exfoliation_energy_from_a_better_stacking_meV_per_Å2": 17.0, "layer_band_gap_eV": 1.36, "layer_gap_is_direct": false, "layer_least_direct_gap_eV": 1.72, "layer_valence_top_at": "a point 0.5 of the way from Γ to M", "layer_conduction_bottom_at": "Γ", "layer_band_gap_hse06_eV": 1.63, "layer_band_gap_with_spin_orbit_eV": 0.81, "layer_ionisation_energy_eV": 5.47, "layer_electron_affinity_eV": 4.11, "layer_magnetic_order": "none", "layer_thickness_between_outermost_nuclei_Å": 4.03, "layer_strain_when_freed_percent": -0.4, "layer_spacing_in_the_crystal_Å": 7.26, "shortest_contact_between_layers_Å": 4.05}, "structure": {"free_layer": {"layer_group_in_its_standard_setting": "p-31m", "cell": {"a": 7.332, "b": 7.332, "gamma": 120.0}, "columns": ["element", "x", "y", "height_Å"], "atoms": [["Bi", 0.3333, 0.6667, 0.0], ["Bi", 0.6667, 0.3333, 0.0], ["Ge", 0.0, 0.0, -1.204], ["Ge", 0.0, 0.0, 1.204], ["Te", 0.0, 0.3347, -2.017], ["Te", 0.3346, 0.0, -2.017], ["Te", 0.6654, 0.6653, -2.017], ["Te", 0.0, 0.6653, 2.017], ["Te", 0.3346, 0.3347, 2.017], ["Te", 0.6654, 0.0, 2.017]], "relaxed_in": "r²SCAN+rVV10"}, "bulk_crystal": {"cell": {"a": 7.359, "c": 7.258}, "sites": [["Bi", "2c", "1/3", "2/3", 0], ["Ge", "2e", 0, 0, 0.1661], ["Te", "6k", 0.3349, 0, 0.277]], "relaxed_in": "r²SCAN+rVV10", "starting_structure": "a calculated one, made by putting other elements into a structure from the Materials Project or the Crystallography Open Database and relaxing it with the learned potential PET-OMat"}}, "ground_state": {"method": "r²SCAN+rVV10", "program": "dft", "energy_above_hull_meV_per_atom": 0, "magnetic_order": "none"}, "notes_on_the_results": {"notes": ["By an estimate from runs of rigid layers, the crystal would gain 0.5 meV/Å² by sliding its layers to another stacking.", "Where the edges lie is less sure than the gap, since other valleys may come close.", "In HSE06, by the DFT code, at the same positions and without spin–orbit coupling, the layer's gap is 1.63 eV, indirect by 0.39 eV. The crystal's gap in HSE06 is 0.75 eV.", "In the DFT code's r²SCAN+rVV10, the layer's gap is 0.81 eV with spin–orbit coupling and 1.36 eV without."]}, "run_times": {"this_property": ["r²SCAN+rVV10 single point, 6 runs (10 atoms): from 14 s to 43 s (both of those: 5×5×5 k-mesh) on 4 vCPUs, summing to 2.7 min.", "r²SCAN+rVV10 single point, 3 runs (10 atoms, 5×5×5 k-mesh): 6 to 8 s each on 16 vCPUs (AMD EPYC), summing to 21 s.", "r²SCAN+rVV10 relaxation in a fixed cell, 3 runs (10 atoms, 25 k-points, cell with vacuum, 3 steps): 17 to 45 s each on 16 vCPUs (AMD EPYC), summing to 92 s.", "r²SCAN+rVV10 single point with band energies, 12 runs (10 atoms, cell with vacuum): from 8 s (16 k-points, bands at 19 k-points) to 24 s (12 k-points, bands at 19 k-points) on 16 vCPUs, summing to 2.7 min.", "HSE06 single point with band energies (10 atoms, 12 k-points, bands at 5 k-points, cell with vacuum): 2.0 min on 32 vCPUs (AMD EPYC).", "HSE06 single point with band energies (10 atoms, 4×4×4 k-mesh, bands at 1 k-point): 1.8 min on 16 vCPUs (Intel Xeon).", "r²SCAN+rVV10+SOC single point with band energies, 2 runs (10 atoms, 12 k-points, cell with vacuum): 64 s (bands at 11 k-points) and 5.4 min (with a search for the band edges) on 16 vCPUs (AMD EPYC).", "Together these used 4.7 vCPU-hours."]}}